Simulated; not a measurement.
{"formula": "RhPdZnGa", "space_group": "P4mm", "property": "Bader charges", "method": {"name": "r²SCAN, with Bader's analysis of the density", "program": "our DFT code", "known_error": "In our tests on over 100 crystals, our DFT code's and VASP's mean charges of an element differed by 0.01 e in the median, and by about 0.3 e at most, in perchlorates, where our DFT code's match a calculation with all the electrons."}, "notes": ["A Bader charge is not an oxidation state: in a salt it's usually smaller, and in an alloy it also counts how the atoms share the space.", "Our own script averages the atoms' charges, and gives any maximum of the density on a bond between two like atoms of a non-metal or metalloid to those atoms.", "Electrons between the atoms, as in an electride, count as an atom's unless the density has a maximum there."], "values": {"mean_charges_e": {"Rh": -0.62, "Pd": -0.51, "Zn": 0.47, "Ga": 0.65}, "mean_basin_volumes_Å3": {"Rh": 16.4, "Pd": 16.5, "Zn": 11.0, "Ga": 11.1}}, "structure": {"cell": {"a": 3.043, "c": 5.938}, "sites": [["Rh", "1a", 0, 0, 0], ["Pd", "1a", 0, 0, 0.4902], ["Zn", "1b", 0.5, 0.5, 0.748], ["Ga", "1b", 0.5, 0.5, 0.2334]], "relaxed_in": "r²SCAN", "starting_structure": "a calculated one from the Alexandria database"}, "ground_state": {"method": "r²SCAN", "program": "our DFT code", "energy_above_hull_meV_per_atom": 37, "magnetic_order": "none"}, "run_times": {"this_property": ["Our DFT code, r²SCAN single point with Bader charges (4 atoms, 3,872 k-points): 33 s on 4 vCPUs (AMD EPYC)."]}}